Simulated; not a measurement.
{"formula": "Sr2YCu2GaO7", "space_group": "Ima2", "property": "Bader charges", "method": {"name": "r²SCAN, with Bader's analysis of the density", "program": "our DFT code", "known_error": "In our tests on over 100 crystals, our DFT code's and VASP's mean charges of an element differed by 0.01 e in the median, and by about 0.3 e at most, in perchlorates, where our DFT code's match a calculation with all the electrons."}, "notes": ["Sites are numbered by element in the order of the structure's list, and are given only where an element's atoms differ by 0.05 e or more.", "A Bader charge is not an oxidation state: in a salt it's usually smaller, and in an alloy it also counts how the atoms share the space.", "Our own script averages the atoms' charges, and gives any maximum of the density on a bond between two like atoms of a non-metal or metalloid to those atoms.", "The remaining notes are on the crystal's structure and ground state.", "r²SCAN can choose the wrong magnetic order, or give one to a crystal that really has none."], "caution": "The crystal's structure or ground state is in some doubt; see the notes after the results.", "values": {"mean_charges_e": {"Sr": 1.61, "Y": 2.23, "Cu": 1.08, "Ga": 1.84, "O": -1.35}, "charges_of_unlike_sites_e": {"O1": -1.41, "O2": -1.31, "O3": -1.31, "O4": -1.41}, "mean_basin_volumes_Å3": {"Sr": 16.4, "Y": 11.8, "Cu": 9.7, "Ga": 9.7, "O": 13.5}}, "structure": {"cell": {"a": 22.901, "b": 5.462, "c": 5.369}, "sites": [["Sr", "8c", 0.1508, 0.0151, 0], ["Y", "4a", 0, 0, 0.0025], ["Cu", "8c", 0.0713, 0.5007, 0.0029], ["Ga", "4b", 0.25, 0.5699, 0.96], ["O", "4b", 0.25, 0.617, 0.6096], ["O", "8c", 0.062, 0.2466, 0.2497], ["O", "8c", 0.0644, 0.7474, 0.2556], ["O", "8c", 0.176, 0.0416, 0.5241]], "relaxed_in": "r²SCAN", "starting_structure": "a calculated one from the Materials Project"}, "ground_state": {"method": "r²SCAN", "program": "our DFT code", "energy_above_hull_meV_per_atom": 0, "magnetic_order": "antiferromagnetic"}, "notes_on_the_results": {"notes": ["The remaining notes are on the crystal's structure and ground state.", "Without a U, the gap in r²SCAN of a compound with moments on an open d shell can be several times too narrow."]}, "run_times": {"this_property": ["Our DFT code, r²SCAN single point with Bader charges (26 atoms, 147 k-points, spin-polarised): 93 s on 16 vCPUs (AMD EPYC)."]}}